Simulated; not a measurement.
{"formula": "La4Ti3O8S4", "space_group": "C2", "property": "orbital make-up of the electronic states", "method": {"name": "r²SCAN, with Löwdin's projections of the states", "program": "our DFT code", "known_error": "In our tests on 61 crystals, our DFT code and VASP agreed within 0.05 eV on a centre and 1 point on a share nine times in ten, but another choice of orbitals often changes a share by 10 to 60% of itself, and typically moves a centre by 0.1 eV, or by 0.3 for an early metal's d and 0.7 for a metal's p."}, "notes": ["Our DFT code projects the states on free atoms' orbitals, made orthogonal by Löwdin's method, and our own script averages over energy, so counts and shares are approximate.", "A shell's centre is the mean energy of the middle 80% of its filled states, over all its element's atoms, and its marks are the means around their 10% and 90% points. Its count includes its share of the bonds, so a formally empty shell has one too.", "What a shell has below the lowest energy that is counted, as in the 2s bands of N, O and F, is left out, so its count can be short.", "Energies are from the valence-band top, and states are counted down to −12 eV. A shell may have gaps between its marks, so its centre is a mean and needn't be a level. Weight in a distant band can pull a mark far out, and the centre too.", "The shares of the highest filled and the lowest empty state are means over any states that are degenerate with them. Those within 0.3 eV can differ, since a flatter band nearby can outweigh that state.", "The rest of the states lies in shells that aren't named, such as most elements' outer s, or in no orbital, as between the atoms. Most metals' empty p shells aren't projected on, so their neighbours' counts and shares take in part of that weight.", "The d shell of La is wide enough to take in part of the neighbours' states, so its weight in the filled states can be too high.", "The f shell of La is empty in the free atom, so its count is mixed in from other states, and its weight in the filled states depends much on the projection.", "r²SCAN puts the empty f levels of La too low, so their share of the lowest empty states can be too high.", "The remaining notes are on the crystal's structure and ground state.", "The gap in r²SCAN is typically 20 to 30% too narrow, by our tests."], "values": {"filled_shells": {"La 5d": {"electrons_per_atom": 1.4, "centre_eV": -3.11, "lower_mark_eV": -8.4, "upper_mark_eV": -0.9}, "La 4f": {"electrons_per_atom": 0.2, "centre_eV": -1.98, "lower_mark_eV": -4.5, "upper_mark_eV": -0.5}, "Ti 3d": {"electrons_per_atom": 2.1, "centre_eV": -3.87, "lower_mark_eV": -5.1, "upper_mark_eV": -1.9}, "O 2p": {"electrons_per_atom": 4.8, "centre_eV": -3.37, "lower_mark_eV": -4.8, "upper_mark_eV": -1.7}, "S 3p": {"electrons_per_atom": 4.6, "centre_eV": -1.48, "lower_mark_eV": -3.3, "upper_mark_eV": -0.4}}, "shares_within_0.3_eV_of_the_valence_band_top_percent": {"S 3p": 75, "O 2p": 11, "La 5d": 4, "La 4f": 3, "Ti 3d": 2, "the rest": 4}, "shares_within_0.3_eV_of_the_conduction_band_bottom_percent": {"Ti 3d": 68, "S 3p": 14, "La 5d": 6, "La 4f": 4, "O 2p": 2, "the rest": 5}, "shares_of_the_highest_filled_state_percent": {"S 3p": 74, "O 2p": 14, "Ti 3d": 3, "La 4f": 2, "La 5d": 1, "the rest": 5}, "shares_of_the_lowest_empty_state_percent": {"Ti 3d": 65, "S 3p": 14, "La 5d": 8, "La 4f": 4, "O 2p": 2, "the rest": 7}}, "structure": {"cell": {"a": 18.589, "b": 3.938, "c": 17.874, "beta": 110.3}, "sites": [["La", "4c", 0.0503, 0.0049, 0.1843], ["La", "4c", 0.1341, 0.991, 0.4388], ["La", "4c", 0.1876, 0, 0.6771], ["La", "4c", 0.2031, 0.4877, 0.0707], ["Ti", "2a", 0, 0.5832, 0], ["Ti", "2b", 0, 0.3107, 0.5], ["Ti", "4c", 0.0099, 0.5327, 0.6884], ["Ti", "4c", 0.1493, 0.4608, 0.8277], ["O", "4c", 0.0054, 0.988, 0.3106], ["O", "4c", 0.0407, 0.4856, 0.4244], ["O", "4c", 0.0433, 0.4871, 0.8064], ["O", "4c", 0.0651, 0.4962, 0.103], ["O", "4c", 0.075, 0.0282, 0.5507], ["O", "4c", 0.1141, 0.5008, 0.7036], ["O", "4c", 0.1644, 0.0006, 0.8212], ["O", "4c", 0.2154, 0.4905, 0.9343], ["S", "4c", 0.0798, 0.9839, 0.9714], ["S", "4c", 0.1312, 0.4943, 0.3101], ["S", "4c", 0.2123, 0.503, 0.5647], ["S", "4c", 0.2166, 0.9957, 0.1989]], "relaxed_in": "r²SCAN", "starting_structure": "a calculated one from the Materials Project"}, "ground_state": {"method": "r²SCAN", "program": "our DFT code", "energy_above_hull_meV_per_atom": 0, "magnetic_order": "none"}, "run_times": {"this_property": ["Our DFT code, r²SCAN single point with density of states (38 atoms, 7×7×7 k-mesh, 15×15×15 k-mesh for the density of states): 75 min on 16 vCPUs (AMD EPYC)."]}}